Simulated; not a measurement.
{"step": "SiHCl3* → SiCl3* + H*", "covered_by": "(CH3)3CN*, 4 in the cell, or 2.4 a nm²", "face": "tetragonal MoSi₂(112)", "about": "Part of a network of reactions for the thermal atomic layer deposition of MoSi2 on itself. The slab was cut from the crystal at rev-vdW-DF2's lattice (a = 3.215, c = 7.867 Å), and is 8.3 Å thick, with its lowest 57% of atoms held and Si outermost. In rev-vdW-DF2 it had the lowest surface energy of 19 endings of 9 low-index faces that aren't polar, each in its smallest cell, at chemical potentials midway between those of the film's equilibria with its two neighbouring solids. In rev-vdW-DF2's tests of this slab with Cl, CO and an adatom, a finer k-mesh than the energies' moved an energy of adsorption by up to 0.02 eV (1.8%), a wider cell (where the site was the same) by 0.03 eV (2.3%), and more held layers by 0.09 eV (7.4%), where the percentages are of those energies' mean size. Its outer atoms shift off their symmetric places, in patterns that lie within 0.02 eV a cell of one another. The film is taken to be this form of the crystal, though it may grow in another, or be amorphous.", "method": "Plane-wave PAW DFT in our DFT code. rev-vdW-DF2 made the structures and vibrations, from starts that learned potentials proposed, and r²SCAN+rVV10, optB88-vdW and RPBE are single points on those structures. optB88-vdW is close kin to rev-vdW-DF2, so their agreement shows little. RPBE has no dispersion, so it binds large fragments too weakly, to the slab and to each other. A star marks what is adsorbed. Energies are electronic, with no zero-point energy unless they say so. PET-MAD ran with D3 dispersion. The slab is Mo32Si80, with its lowest 64 atoms held, in a cell of 1.65 nm² by 27.5 Å, with a dipole correction. Its k-mesh is 2×2 shifted for structures and 2×2 shifted for energies, which are extrapolated from a Gaussian smearing of 0.2 eV. Each energy had a search for lower electronic states. rev-vdW-DF2's also tested for a magnet, and the other methods have spin only where it found one. In a bond or a structure the slab's atoms are marked (s) and the layer's (l), and z is from the slab's highest atom under the layer alone. Atoms count as bonded within 1.22 times the sum of their covalent radii plus 0.1 Å, and hollows of different stacking aren't told apart. Wavenumbers are with the slab held still, so by the reduced mass the stretch of a bond to one of its atoms is too low, by up to about half where that atom is much the lighter. The layer is held still too, so the stretch of a heavy atom's bond to one of its light atoms can be several times too low. The layer's copies are spectators, and whatever the equation names is added to them. Every structure has that same count, which stay whole on the slab but are arranged anew, and its energy is taken against the layer alone, as its own search arranged it, which needn't be the lowest way. What is added can squeeze the spectators into the rest of a small cell, which can cost more than on a wide face at this coverage. Only a metal atom that is added, bare or in a complex, may bond to spectators, and not if one of its ligands is their like. Any other bond to one counts as another species, and so as another step. Whether such a layer would form, or last at a process's temperature, isn't tested here. Each reactant and product is at its lowest found, in a cell of its own with the whole layer. But SiHCl3* was sought by landing the free molecule, so a lower form may lie behind a barrier. A path may pass through such a form, and the values still count from the given one.", "the_layer_alone_in_rev-vdW-DF2": {"copies_by_their_bonds": {"N to 1 Mo and 2 Si": 4}}, "search": "The learned potential PET-MAD began 18 scans and 40 guesses with the bonds half made, tried tops in 112 further arrangements of the spectators, and refined the lowest. DFT tried 2 of its lowest paths, and a lower one may exist. Moves between sites, of the spectators too, are taken to be faster than the step.", "known_errors": ["Against 15 barriers of small molecules on Ru, Rh, Ir and NiAl, derived from measurements (three are those of functionals that match molecular beams, one of them RPBE), the mean absolute error was 0.41 eV (46% of the mean size) in rev-vdW-DF2, 0.50 (55%) in r²SCAN+rVV10, 0.35 (39%) in optB88-vdW and 0.16 (18%) in RPBE. On average rev-vdW-DF2 put the 7 from the gas 0.56 eV (77%) too low, the 5 splittings on the surface 0.29 eV (31%) too low and the 3 recombinations 0.28 eV (22%) too high. In rev-vdW-DF2, 29 differences between them of over 0.2 eV (0.87 on average) were 58% off, and 86% had the right sign. So rev-vdW-DF2 missed our pass mark (0.2 eV and 25%, with differences under 50% off and 85% right in sign). RPBE met it. Trends between faces are barely tested. No measured case had a halogen, a precursor or a large ligand, or was on Mo or a silicide.", "That check is of clean faces. Among spectators only two values were checked, water's binding among O on Ru and CO's barrier to burning among O on Rh (with 0.44 of a layer, against the measured 0.5), and the mean absolute error was 0.18 eV (20% of the mean size) in rev-vdW-DF2, 0.33 (37%) in r²SCAN+rVV10, 0.18 (21%) in optB88-vdW and 0.27 (30%) in RPBE. These are too few for a pass.", "A lower arrangement may exist. A fragment that is no step's reactant has seldom had such a start.", "Of 161 random states and tops on covered faces, a search twice as long from another seed found one lower by over 0.1 eV for 29 (18%), by 1.12 eV at most, and only a higher one for 25. It found one for 1 of the 2 that had none.", "In 14 random cases with no spin in the narrower cells, VASP's r²SCAN+rVV10 gave the saddles' heights over their two ends within 0.008 eV of this program's on average (1.0% of their mean size), and 0.04 eV at worst."], "outcome": "The top is a saddle that was converged on DFT's forces, with a negative curvature along its mode. DFT relaxations from its two sides gave the structures before and after it. Those could stop at 0.05 eV/Å, so either may be a shelf and no true minimum.", "top_above_the_reactants_eV": {"covered": {"rev-vdW-DF2": 0.61, "r²SCAN+rVV10": 0.71, "optB88-vdW": 0.6, "RPBE": 1.04, "range": "0.44 eV, 59% of their mean size (0.11 eV without RPBE)"}, "clean": {"rev-vdW-DF2": 0.5, "r²SCAN+rVV10": 0.59, "optB88-vdW": 0.55, "RPBE": 0.67}}, "top_above_the_free_molecule_eV": {"covered": {"rev-vdW-DF2": 0.24, "r²SCAN+rVV10": 0.34, "optB88-vdW": 0.09, "RPBE": 1.23, "range": "1.14 eV, 240% of their mean size (0.25 eV without RPBE)", "signs": "agree"}, "clean": {"rev-vdW-DF2": 0.1, "r²SCAN+rVV10": 0.18, "optB88-vdW": 0.05, "RPBE": 0.9}}, "rates": {"about": "By transition-state theory, at kT/h over the highest in free energy of the top and the two sides, with no tunnelling, diffusion or count of equivalent paths. Where two fragments meet, a constant is per site, and is to be multiplied by both coverages. The adsorbate's atoms vibrate harmonically on a rigid slab, with imaginary modes and those under 50 cm⁻¹ raised to that, which understates the entropy of what is loosely bound. They leave out the layer's own vibrations and the entropy of its arrangements. The products apart have no energy here, so no rise to them is counted.", "°C": [200, 300, 400], "forward": {"rev-vdW-DF2_zero_point_change_to_the_top_eV": -0.14, "rev-vdW-DF2_prefactor_over_the_top_at_300_°C_per_s": "3.6e+12", "log10_rate_constant_per_s": {"rev-vdW-DF2": [7.5, 8.4, 9.1], "r²SCAN+rVV10": [6.4, 7.5, 8.4], "optB88-vdW": [7.6, 8.5, 9.2], "RPBE": [2.9, 4.7, 5.9], "range": [4.7, 3.8, 3.3], "range_without_RPBE": [1.2, 1.0, 0.8]}}, "from_the_gas": {"about": "Of an ideal gas that is trapped at every collision, and then either leaves or takes this step, on 15 sites a nm². It assumes a free way to where the path begins, which may be a ready hole in the layer, so the real chance may be orders of magnitude lower.", "collisions_per_site_and_s_at_10_Pa": [6900.0, 6300.0, 5800.0], "log10_chance_per_collision_if_the_way_in_is_free": {"rev-vdW-DF2": [-5.1, -4.6, -4.3], "r²SCAN+rVV10": [-6.2, -5.6, -5.1], "optB88-vdW": [-3.5, -3.3, -3.1], "RPBE": [-15.7, -13.3, -11.7], "range": [12.2, 10.0, 8.6], "range_without_RPBE": [2.7, 2.3, 2.0]}}}, "in_rev-vdW-DF2": {"apart": {"SiHCl3*": "it lies clear of the slab", "H*": "H to 1 Si"}, "along_the_path": {"before": {"eV_against_the_top_on_the_structures_mesh": -0.62, "parting_Si2–H3_Å": 1.48, "bonded": "it lies clear of the slab"}, "top": {"eV_against_the_top_on_the_structures_mesh": 0.0, "parting_Si2–H3_Å": 1.97, "bonded": "H to 1 Si"}, "after": {"eV_against_the_top_on_the_structures_mesh": -0.16, "parting_Si2–H3_Å": 2.77, "bonded": "H to 1 Si"}}, "at_the_top": {"bonds_to_the_slab_Å": {"H3–Si(s)": [1.83]}, "own_bonds_Å": {"Cl1–Si2": 2.13, "Si2–Cl4": 2.13, "Si2–Cl5": 2.12}, "bader_charge_e": -0.54, "bader_charges_e": {"Cl1": -0.73, "Si2": 1.88, "H3": -0.22, "Cl4": -0.73, "Cl5": -0.74}, "work_function_eV": {"the_layer_alone": 3.35, "with_it": 4.49}, "wavenumbers_cm-1": "788i 46 51 57 70 77 93 159 167 232 443 454 460 831 854", "to_the_nearest_spectators_Å": ["Cl4–H(l) 2.73", "Cl1–H(l) 2.78", "Cl4–H(l) 2.87"], "structure_Å": "Cl1 0.00 0.00 5.30; Si2 -0.07 1.70 4.02; H3 -0.13 1.31 2.09; Cl4 -1.63 2.81 4.93; Cl5 1.65 2.79 4.62; Si(s) -0.21 1.03 0.28; H(l) -3.16 1.09 3.47; H(l) 2.12 -0.96 3.78; H(l) -1.93 4.21 2.45"}}, "notes": ["Some of the clean face's values are from a cell of another width.", "In RPBE the reactant lies above the free molecule at this structure, so barriers and rates from that state mean little there."], "doubts": ["Some of these results are doubtful; see the notes after them."], "notes_on_the_results": {"doubts": ["Past the top one product has yet to bond to the surface. DFT didn't follow the rest of the way, so the barrier may be too low."]}, "run_times": ["a search for a fragment's layers with the learned potential PET-MAD (224 atoms): 6,146 s on 16 vCPUs (AMD EPYC).", "anneals by molecular dynamics, and relaxations with a learned potential, and not DFT (168 atoms): 145 s on one shared H100.", "relaxations with a learned potential, and not DFT (168 atoms): 2 s on one shared H100.", "rev-vdW-DF2 relaxation of a slab in our DFT code, 2 runs (168 atoms): 158 to 233 s each on 16 vCPUs (AMD EPYC).", "rev-vdW-DF2 single point on a slab in our DFT code, with a search for lower electronic states, 3 runs (168 to 173 atoms): 53 to 868 s each on 16 vCPUs (AMD EPYC, Intel Xeon).", "a search for a fragment's poses with the learned potential PET-MAD (117 atoms): 545 s on 16 vCPUs (Intel Xeon).", "a search for a step's saddles with the learned potential PET-MAD, 2 runs (117 to 173 atoms): 1,418 to 4,622 s each on 16 vCPUs (Intel Xeon).", "a search for a fragment's poses among spectators with the learned potential PET-MAD (173 atoms): 917 s on 16 vCPUs (Intel Xeon).", "rev-vdW-DF2 search for a saddle and its ends in our DFT code, with the learned potential PET-MAD choosing the steps (173 atoms): 3,176 s on 16 vCPUs (Intel Xeon).", "r²SCAN+rVV10 single point on a slab in our DFT code, with a search for lower electronic states, 2 runs (168 to 173 atoms): 149 to 156 s each on 16 vCPUs (AMD EPYC).", "optB88-vdW single point on a slab in our DFT code, with a search for lower electronic states, 2 runs (168 to 173 atoms): 53 to 60 s each on 16 vCPUs (AMD EPYC, Intel Xeon).", "RPBE single point on a slab in our DFT code, with a search for lower electronic states, 2 runs (168 to 173 atoms): 33 to 41 s each on 16 vCPUs (AMD EPYC).", "rev-vdW-DF2 force constants of an adsorbate by finite differences in our DFT code (173 atoms): 567 s on 16 vCPUs (AMD EPYC)."]}